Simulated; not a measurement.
{"series": "A metal's adatom takes a ligand from the terrace and desorbs (the metal and its face: Re on Re(0001); the element that it takes: Cl; its other ligands, which are O atoms: 0; the atoms of that element on the cell's terrace: 1)", "what_changes": "the atoms of that element that it already has", "about": "These values are gathered from the members' own records, and the series may have further members that aren't given here. A pair of members is compared in the methods that have both. The methods disagree on it if two put it in opposite orders, each by more than any stated margin, and it's otherwise too close to tell if one is within that margin. Signs are counted likewise. A percentage is null where the mean size is within the margin. Agreement between methods doesn't show that they're right.", "quantities": [{"quantity": "the barrier to the ligand's uptake, from the lowest earlier minimum, in eV", "methods_and_checks": ["Plane-wave PAW DFT on slabs in the DFT code, with no zero-point terms. A learned potential proposed the structures, r²SCAN+rVV10 converged them, and any other method is a single point on those. This sort of step hasn't been checked against measurements. In a related check of 14 measured bonds of H, O, Cl and I atoms to metals, r²SCAN+rVV10 overbound by a mean 12% (28% in the four with a halogen), where RPBE erred by 5%. RPBE has no dispersion term, so can put a state that dispersion binds, as it does a large adsorbed molecule, far too high. The methods' agreement is therefore also counted without it. Each member's path starts from just one arrangement. So a difference of several tenths of an eV, or as much as a barrier itself, may only reflect the side from which the ligand comes, or a missed path."], "members": [{"member": "0", "note": "Its own record lists a doubt.", "r²SCAN+rVV10": 0.65, "rev-vdW-DF2": 0.61, "RPBE": 0.57}, {"member": "1", "note": "Its own record lists a doubt.", "r²SCAN+rVV10": 0.77, "rev-vdW-DF2": 0.71, "RPBE": 0.7}, {"member": "2", "note": "Its own record lists a doubt. It counts from a form of the surface 0.12 eV below the prepared one. The barrier counts from before a move of 4.1 Å to the path's start, whose own saddle wasn't located. ", "r²SCAN+rVV10": 1.28, "rev-vdW-DF2": 1.15, "RPBE": 0.98}, {"member": "3", "note": "Its own record lists a doubt. It counts from a form of the surface 0.11 eV below the prepared one. The barrier counts from before a move of 3.0 Å to the path's start, whose own saddle wasn't located. ", "r²SCAN+rVV10": 0.92, "rev-vdW-DF2": 0.71, "RPBE": 0.74}, {"member": "4", "note": "No path was found. It counts from a form of the surface 0.19 eV below the prepared one."}], "agreement": {"margin": 0.03, "all methods but RPBE": {"on_each_member's_sign": {"agree": 4, "disagree": 0}, "on_each_pair's_order": {"agree": 5, "disagree": 0, "too_close_to_tell": 1}}, "all methods": {"on_each_member's_sign": {"agree": 4, "disagree": 0}, "on_each_pair's_order": {"agree": 5, "disagree": 0, "too_close_to_tell": 1}}, "rev-vdW-DF2 against r²SCAN+rVV10": {"on_each_member's_sign": {"agree": 4, "disagree": 0}, "on_each_pair's_order": {"agree": 5, "disagree": 0, "too_close_to_tell": 1}, "mean_difference": -0.11, "mean_absolute_difference_as_percent_of_the_mean_size": 12.2, "mean_absolute_difference_in_changes_between_members_as_percent_of_their_mean_size": 28.4}, "RPBE against r²SCAN+rVV10": {"on_each_member's_sign": {"agree": 4, "disagree": 0}, "on_each_pair's_order": {"agree": 6, "disagree": 0}, "mean_difference": -0.158, "mean_absolute_difference_as_percent_of_the_mean_size": 17.4, "mean_absolute_difference_in_changes_between_members_as_percent_of_their_mean_size": 38.7}}}, {"quantity": "the reaction energy of the ligand's uptake, to the lowest adsorbed product found, in eV", "methods_and_checks": ["Plane-wave PAW DFT on slabs in the DFT code, with no zero-point terms. A learned potential proposed the structures, r²SCAN+rVV10 converged them, and any other method is a single point on those. This sort of step hasn't been checked against measurements. In a related check of 14 measured bonds of H, O, Cl and I atoms to metals, r²SCAN+rVV10 overbound by a mean 12% (28% in the four with a halogen), where RPBE erred by 5%. RPBE has no dispersion term, so can put a state that dispersion binds, as it does a large adsorbed molecule, far too high. The methods' agreement is therefore also counted without it."], "members": [{"member": "0", "note": "Its own record lists a doubt.", "r²SCAN+rVV10": -0.21, "rev-vdW-DF2": -0.24, "RPBE": -0.64}, {"member": "1", "note": "Its own record lists a doubt.", "r²SCAN+rVV10": 0.27, "rev-vdW-DF2": 0.19, "RPBE": 0.31}, {"member": "2", "note": "Its own record lists a doubt. It counts from a form of the surface 0.12 eV below the prepared one.", "r²SCAN+rVV10": 1.18, "rev-vdW-DF2": 1.13, "RPBE": 1.06}, {"member": "3", "note": "Its own record lists a doubt. It counts from a form of the surface 0.11 eV below the prepared one.", "r²SCAN+rVV10": 0.7, "rev-vdW-DF2": 0.55, "RPBE": 0.66}, {"member": "4", "note": "Its own record lists a doubt. It counts from a form of the surface 0.19 eV below the prepared one.", "r²SCAN+rVV10": 0.93, "rev-vdW-DF2": 0.78, "RPBE": 0.64}], "agreement": {"margin": 0.03, "all methods but RPBE": {"on_each_member's_sign": {"agree": 5, "disagree": 0}, "on_each_pair's_order": {"agree": 10, "disagree": 0}}, "all methods": {"on_each_member's_sign": {"agree": 5, "disagree": 0}, "on_each_pair's_order": {"agree": 9, "disagree": 0, "too_close_to_tell": 1}}, "rev-vdW-DF2 against r²SCAN+rVV10": {"on_each_member's_sign": {"agree": 5, "disagree": 0}, "on_each_pair's_order": {"agree": 10, "disagree": 0}, "mean_difference": -0.092, "mean_absolute_difference_as_percent_of_the_mean_size": 14.0, "mean_absolute_difference_in_changes_between_members_as_percent_of_their_mean_size": 9.9}, "RPBE against r²SCAN+rVV10": {"on_each_member's_sign": {"agree": 5, "disagree": 0}, "on_each_pair's_order": {"agree": 9, "disagree": 0, "too_close_to_tell": 1}, "mean_difference": -0.168, "mean_absolute_difference_as_percent_of_the_mean_size": 28.0, "mean_absolute_difference_in_changes_between_members_as_percent_of_their_mean_size": 34.6}}}, {"quantity": "the desorption energy of the lowest adsorbed product found, in eV", "methods_and_checks": ["Plane-wave PAW DFT on slabs in the DFT code, with no zero-point terms. A learned potential proposed the structures, r²SCAN+rVV10 converged them, and any other method is a single point on those. This sort of step hasn't been checked against measurements. In a related check of 14 measured bonds of H, O, Cl and I atoms to metals, r²SCAN+rVV10 overbound by a mean 12% (28% in the four with a halogen), where RPBE erred by 5%. RPBE has no dispersion term, so can put a state that dispersion binds, as it does a large adsorbed molecule, far too high. The methods' agreement is therefore also counted without it."], "members": [{"member": "0", "note": "Its own record lists a doubt.", "r²SCAN+rVV10": 6.84, "rev-vdW-DF2": 7.29, "RPBE": 6.14}, {"member": "1", "note": "Its own record lists a doubt.", "r²SCAN+rVV10": 5.89, "rev-vdW-DF2": 6.16, "RPBE": 4.48}, {"member": "2", "note": "Its own record lists a doubt.", "r²SCAN+rVV10": 5.49, "rev-vdW-DF2": 5.42, "RPBE": 3.55}, {"member": "3", "note": "Its own record lists a doubt.", "r²SCAN+rVV10": 5.46, "rev-vdW-DF2": 5.18, "RPBE": 3.01}, {"member": "4", "note": "Its own record lists a doubt.", "r²SCAN+rVV10": 5.73, "rev-vdW-DF2": 5.28, "RPBE": 3.06}], "agreement": {"margin": 0.03, "all methods but RPBE": {"on_each_member's_sign": {"agree": 5, "disagree": 0}, "on_each_pair's_order": {"agree": 8, "disagree": 1, "too_close_to_tell": 1}}, "all methods": {"on_each_member's_sign": {"agree": 5, "disagree": 0}, "on_each_pair's_order": {"agree": 8, "disagree": 1, "too_close_to_tell": 1}}, "rev-vdW-DF2 against r²SCAN+rVV10": {"on_each_member's_sign": {"agree": 5, "disagree": 0}, "on_each_pair's_order": {"agree": 8, "disagree": 1, "too_close_to_tell": 1}, "mean_difference": -0.016, "mean_absolute_difference_as_percent_of_the_mean_size": 5.2, "mean_absolute_difference_in_changes_between_members_as_percent_of_their_mean_size": 74.4}, "RPBE against r²SCAN+rVV10": {"on_each_member's_sign": {"agree": 5, "disagree": 0}, "on_each_pair's_order": {"agree": 8, "disagree": 1, "too_close_to_tell": 1}, "mean_difference": -1.83, "mean_absolute_difference_as_percent_of_the_mean_size": 31.2, "mean_absolute_difference_in_changes_between_members_as_percent_of_their_mean_size": 157.6}}}, {"quantity": "the reaction energy, to the product in the gas, in eV", "methods_and_checks": ["Plane-wave PAW DFT on slabs in the DFT code, with no zero-point terms. A learned potential proposed the structures, r²SCAN+rVV10 converged them, and any other method is a single point on those. This sort of step hasn't been checked against measurements. In a related check of 14 measured bonds of H, O, Cl and I atoms to metals, r²SCAN+rVV10 overbound by a mean 12% (28% in the four with a halogen), where RPBE erred by 5%. RPBE has no dispersion term, so can put a state that dispersion binds, as it does a large adsorbed molecule, far too high. The methods' agreement is therefore also counted without it."], "members": [{"member": "0", "note": "Its own record lists a doubt.", "r²SCAN+rVV10": 6.63, "rev-vdW-DF2": 7.04, "RPBE": 5.5}, {"member": "1", "note": "Its own record lists a doubt.", "r²SCAN+rVV10": 6.16, "rev-vdW-DF2": 6.35, "RPBE": 4.79}, {"member": "2", "note": "Its own record lists a doubt. It counts from a form of the surface 0.12 eV below the prepared one.", "r²SCAN+rVV10": 6.67, "rev-vdW-DF2": 6.55, "RPBE": 4.6}, {"member": "3", "note": "Its own record lists a doubt. It counts from a form of the surface 0.11 eV below the prepared one.", "r²SCAN+rVV10": 6.16, "rev-vdW-DF2": 5.74, "RPBE": 3.67}, {"member": "4", "note": "Its own record lists a doubt. It counts from a form of the surface 0.19 eV below the prepared one.", "r²SCAN+rVV10": 6.65, "rev-vdW-DF2": 6.06, "RPBE": 3.7}], "agreement": {"margin": 0.03, "all methods but RPBE": {"on_each_member's_sign": {"agree": 5, "disagree": 0}, "on_each_pair's_order": {"agree": 5, "disagree": 2, "too_close_to_tell": 3}}, "all methods": {"on_each_member's_sign": {"agree": 5, "disagree": 0}, "on_each_pair's_order": {"agree": 3, "disagree": 3, "too_close_to_tell": 4}}, "rev-vdW-DF2 against r²SCAN+rVV10": {"on_each_member's_sign": {"agree": 5, "disagree": 0}, "on_each_pair's_order": {"agree": 5, "disagree": 2, "too_close_to_tell": 3}, "mean_difference": -0.106, "mean_absolute_difference_as_percent_of_the_mean_size": 5.4, "mean_absolute_difference_in_changes_between_members_as_percent_of_their_mean_size": 172.8}, "RPBE against r²SCAN+rVV10": {"on_each_member's_sign": {"agree": 5, "disagree": 0}, "on_each_pair's_order": {"agree": 3, "disagree": 3, "too_close_to_tell": 4}, "mean_difference": -2.0, "mean_absolute_difference_as_percent_of_the_mean_size": 31.0, "mean_absolute_difference_in_changes_between_members_as_percent_of_their_mean_size": 315.2}}}]}